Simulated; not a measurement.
{"formula": "Sc2CH2", "space_group": "P-3m1", "property": "plasma frequency and Fermi velocity", "method": {"name": "r²SCAN", "program": "The DFT code and BoltzTraP2 26.3.1", "known_error": "In our tests on 28 metals, its plasma frequencies missed the measured ones by 13% in the median and were mostly too high, most of all in the magnets Fe and FeSn, at 1.7 and 2.6 times the measured."}, "notes": ["BoltzTraP2 interpolated the bands from 419 irreducible k-points. The sums over the Fermi surface are at 300 K, without spin–orbit coupling. The plasma frequency is Drude's, unscreened. All electrons are taken to have one mean free path λ, which isn't calculated. Correlations that make electrons heavier are left out."], "values": {"plasma_frequency_eV": 2.03, "rms_fermi_velocity_1e5_m_per_s": 4.08, "resistivity_times_mean_free_path_1e-16_ohm_m2": 57.0, "lowest_plasma_frequency_eV": 1.92, "highest_plasma_frequency_eV": 2.24, "resistivity_times_mean_free_path_along_best_axis_1e-16_ohm_m2": 45.9, "resistivity_times_mean_free_path_along_worst_axis_1e-16_ohm_m2": 64.9}, "structure": {"cell": {"a": 3.364, "c": 5.497}, "sites": [["Sc", "2d", "1/3", "2/3", 0.2249], ["C", "1a", 0, 0, 0], ["H", "2d", "1/3", "2/3", 0.611]], "relaxed_in": "r²SCAN", "starting_structure": "a calculated one, made by putting other elements into a structure from the Materials Project or the Crystallography Open Database and relaxing it with the learned potential PET-OMat"}, "ground_state": {"method": "r²SCAN", "program": "dft", "energy_above_hull_meV_per_atom": 0, "magnetic_order": "none"}, "notes_on_the_results": {"notes": ["The plasma frequency is 1.92 eV in the ab plane and 2.24 along c, with a root mean square of 2.03. On their own k-mesh, these sums have 0.10 states per eV and atom at the Fermi level.", "The resistivity times λ is 64.9 × 10⁻¹⁶ Ω m² in the ab plane and 45.9 along c, with a harmonic mean of 57.0."]}, "run_times": {"this_property": ["r²SCAN single point with band energies, 3 runs (5 atoms, 972 k-points): from 4 s (bands at 173 k-points) to 6 s (bands at 419 k-points) on 4 vCPUs (AMD EPYC), summing to 14 s.", "BoltzTraP2, band interpolation and Boltzmann transport, 2 runs (5 atoms, 2 bands): 5 s (173 irreducible k-points) and 5 s (419 irreducible k-points) on 4 vCPUs (AMD EPYC).", "Together these used 96 vCPU-seconds."]}}